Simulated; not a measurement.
{"formula": "CsTl2In3F12", "space_group": "R-3m", "property": "refractive index and optical absorption", "method": {"name": "r²SCAN by independent particles, moved to HSE06's gap, without excitons, local fields, phonons or spin–orbit coupling", "program": "dft", "known_error": "In our tests on 54 crystals with direct gaps over 1.2 eV, it missed the refractive index measured below the gap by 3% on average, while Abbe numbers were about a quarter too high, and absorption near the edge was often only half the measured."}, "notes": ["If p, d or f levels of Tl form a band edge, spin–orbit coupling mixes them, which can brighten a weak or forbidden transition, though not one that parity forbids, and can shrink the spread between polarisations.", "The onsets rest on HSE06's gap, which is too narrow in such halides, and leave out excitons, which lower a real edge and so take back part of that error. In our tests on five, that gap lay from 1.5 eV under the measured edge of absorption to 0.3 above it.", "In our tests on five halides of Tl or Pb, HSE06's gap with the coupling was 0.4 to 1.0 eV narrower than the measured one.", "Coordinates of k are in the reciprocal axes of the conventional cell.", "The remaining notes are on the crystal's structure and ground state.", "Without spin–orbit coupling, the gap in r²SCAN of a halide of Tl or Pb is typically about 10% too narrow."], "values": {"refractive_index_at_long_wavelengths": 1.56, "electronic_permittivity": 2.43, "refractive_index_at_589_nm": 1.58, "refractive_index_at_589_nm_by_polarisation": {"across c": 1.57, "along c": 1.6}, "birefringence_at_long_wavelengths": 0.029, "birefringence_at_589_nm": 0.031, "abbe_number": 39, "onset_of_direct_absorption_at_1_per_μm_eV": 5.46, "onset_above_band_gap_eV": 0.17, "onset_of_direct_absorption_at_10_per_μm_eV": 5.73, "direct_absorption_at_589_nm_per_μm": 0, "efficiency_of_an_ideal_solar_cell_0.5_μm_thick_by_direct_absorption_percent": 0.0}, "structure": {"cell": {"a": 7.973, "c": 19.254}, "sites": [["Cs", "3a", 0, 0, 0], ["Tl", "6c", 0, 0, 0.3585], ["In", "9d", 0.5, 0, 0.5], ["F", "18h", 0.1232, 0.8768, 0.1448], ["F", "18h", 0.1327, 0.8673, 0.7307]], "relaxed_in": "r²SCAN", "starting_structure": "a calculated one from the Alexandria database"}, "ground_state": {"method": "r²SCAN", "program": "dft", "energy_above_hull_meV_per_atom": 19, "magnetic_order": "none"}, "notes_on_the_results": {"notes": ["Every transition is moved up by 0.67 eV, which makes the least direct gap 5.29 eV, as in HSE06. That is also its band gap.", "The transition across r²SCAN's least direct gap, at the zone-boundary point k = (0, 0, 1.5), is forbidden or nearly so: its Kane energy 2|p|²/m is under 0.01 eV. The first transition at that point whose mean Kane energy is 1 eV or more lies 0.17 eV higher.", "Some polarisation reaches 1 per μm at 5.44 eV, and at 5.70 eV all of them do, a spread of 0.26 eV. By axis, it is first reached at 5.70 eV across c and 5.44 eV along c.", "Up to 12 eV, the mean ε₂, smoothed by 0.1 eV, has 6 peaks, of which the lowest in energy and the most prominent are 2.0 at 5.9 eV, 2.6 at 7.0 eV, 2.4 at 8.5 eV and 2.2 at 9.2 eV."]}, "run_times": {"this_property": ["HSE06 single point with band energies (18 atoms, 16 k-points, bands at 4 k-points): 20 s on 16 vCPUs (Intel Xeon).", "r²SCAN single point with independent-particle optics (18 atoms, 4×4×4 k-mesh, 148 bands, k·p interpolation between the k-points): 1.7 min on 4 vCPUs (Intel Xeon).", "r²SCAN single point with independent-particle optics (18 atoms, 4×4×4 k-mesh, 1 k-point for the optics, 41 empty bands): 33 s on 4 vCPUs (Intel Xeon).", "Together these used 14 vCPU-minutes."]}}